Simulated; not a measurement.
{"formula": "HfAu2", "space_group": "I4/mmm", "property": "relaxed structure and ground state", "method": {"name": "BLYP", "program": "dft", "in_general": "The crystal is relaxed with density functional theory in a plane-wave PAW code, using BLYP, a GGA functional, with spin. DFT starts from a learned potential's guess (PET-MAD or PET-OMat) where that lies near the starting structure, and from the starting structure too where the guess goes far. A few collinear magnetic orders are tried wherever a moment survives, and the relaxation keeps the starting symmetry unless such an order lowers it. All this is at 0 K, for perfectly ordered crystals, without zero-point energy, spin–orbit coupling, a Hubbard U or long-range dispersion forces."}, "structure": {"cell": {"a": 3.663, "c": 8.865}, "sites": [["Hf", "2a", 0, 0, 0], ["Au", "4e", 0, 0, 0.3345]], "relaxed_in": "BLYP", "starting_structure": "a calculated one from the Materials Project", "before_relaxation": {"space_group": "I4/mmm", "cell": {"a": 3.546, "c": 8.713}, "sites": [["Hf", "2a", 0, 0, 0], ["Au", "4e", 0, 0, 0.3326]]}}, "values": {"volume_Å3_per_atom": 19.83, "density_g_per_cm3": 15.98, "formation_energy_eV_per_atom": -0.561, "band_gap_eV": 0.0, "magnetic_order": "none"}, "notes_on_the_results": {"notes": ["Relaxed HfAu₂: space group I4/mmm, 3 atoms in the primitive cell, 19.83 Å³ per atom, 15.98 g/cm³", "Neighbours: Hf has 10 Au (2 at 2.97 and 8 at 2.98 Å) and 4 Hf at 3.66 Å. Au has 5 Au (1 at 2.93 and 4 at 2.99 Å) and 5 Hf (1 at 2.97 and 4 at 2.98 Å).", "Formation energy: −0.561 eV per atom, from hcp Hf (space group P6_3/mmc) and fcc Au (space group Fm-3m).", "Magnetism: no moments. No lower state came from starting with parallel or opposed spins.", "Band gap (BLYP): none, so it is a metal. The density of states at the Fermi level, averaged over about 0.1 eV, is 0.64 per eV per atom."]}, "run_times": {"this_calculation": ["BLYP single point, 8 runs: from 3 s (3 atoms, 512 k-points, light settings) to 9 s (6 atoms, 256 k-points, spin-polarised, light settings) on 4 vCPUs (AMD EPYC), summing to 43 s.", "BLYP relaxation, 2 runs (3 atoms): 7 s (864 k-points, 6 steps) and 12 s (3,888 k-points, 5 steps) on 4 vCPUs (AMD EPYC).", "BLYP single point with band energies (3 atoms, 864 k-points, bands at 336 k-points): 12 s on 4 vCPUs (AMD EPYC).", "Together these used 4.9 vCPU-minutes."]}}